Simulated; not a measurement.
{"formula": "GdSeCl", "space_group": "Pmmn", "property": "Mössbauer parameters", "of": {"nucleus": "155Gd"}, "method": {"name": "r²SCAN+rVV10", "program": "dft", "known_error": "In our tests its isomer shifts missed 17 measured ones by 0.02 mm/s on average, of a range of 0.7."}, "notes": ["The parameters are for atoms at rest. Velocities are for the γ ray of 86.5 keV. The coupling is eQVzz, for the ground level's tabulated quadrupole moment Q of +1270 mb (Stone, IAEA, INDC(NDS)-0833, 2021).", "The isomer shift is against a source in SmPd₃, from the density at the nucleus by a straight line that is fitted to the measured shifts of 17 sites. Thirteen of those sites are in closely related silicides, and none is in an oxide. In our tests on three metals, Vzz was 0.4 to 1.6 times the measured one.", "Spin–orbit coupling is left out, which can move the gradients at and beside Gd. In our tests it moved some heavy elements' by next to nothing, and Bi's in Bi₂Se₃ by over half.", "The gradients are those of the magnetic state, whose order, uneven filling of the orbitals or slight distortion can give a site a gradient or an asymmetry that the structure's symmetry forbids.", "The remaining notes are on the crystal's structure and ground state.", "The gap in r²SCAN+rVV10 is typically 20 to 30% too narrow, by our tests.", "r²SCAN+rVV10 can choose the wrong magnetic order, or give one to a crystal that really has none."], "caution": "The crystal's structure or ground state is in some doubt; see the notes after the results.", "structure": {"origin_choice": 2, "cell": {"a": 4.112, "b": 5.642, "c": 7.548}, "sites": [["Gd", "2a", 0.25, 0.25, 0.1623], ["Se", "2b", 0.25, 0.75, 0.1079], ["Cl", "2b", 0.25, 0.75, 0.607]], "relaxed_in": "r²SCAN+rVV10", "starting_structure": "a calculated one, made by putting other elements into a structure from the Materials Project or the Crystallography Open Database and relaxing it with the learned potential PET-OMat"}, "values": {"sites": {"Gd": {"isomer_shift_mm_per_s": 0.54, "quadrupole_coupling_mm_per_s": -2.31, "Vzz_1e21_V_per_m2": -5.24, "asymmetry": 0.07, "Vzz_axis": "along a"}}}, "ground_state": {"method": "r²SCAN+rVV10", "program": "dft", "energy_above_hull_meV_per_atom": 40, "magnetic_order": "antiferromagnetic"}, "notes_on_the_results": {"notes": ["No hyperfine field is given, since in our tests at Eu and Gd its contact part was 3 to 8 times the whole measured field.", "The remaining notes are on the crystal's structure and ground state.", "Another structure of this formula, one built by analogy with a form of LaSeCl, in space group Pnma, lies 19 meV per atom below the crystal."]}, "run_times": {"this_property": ["r²SCAN+rVV10 single point with electric field gradients (12 atoms, 128 k-points, spin-polarised): 22 s on 16 vCPUs (AMD EPYC)."]}}